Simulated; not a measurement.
{"formula": "TbNiGe3", "space_group": "Cmmm", "property": "surface energy and work function", "of": {"face": "(1 3 1)", "termination": "NiGe3, with 2 Tb at 0.44 Å beneath it as cut"}, "method": {"name": "r²SCAN on a slab", "program": "our DFT code", "known_error": "In our r²SCAN tests, work functions were 0.2 eV too low on average and up to 0.7 (37 faces of 16 crystals), and five elements' mean surface energies within 21% of measurement; compounds' are untested."}, "notes": ["The slab has no spin, so any moment that Ni would take up at the face is left out.", "The surface stress is rough: in our test on one face of a metal, it went from 0.8 to 1.9 N/m with the mesh and the thickness.", "The cut breaks 15.0 Tb–Ge (3.06 to 3.21 Å), 6.0 Ni–Ge (2.33 Å), 6.0 Tb–Ni (3.14 Å) and 1.5 Ge–Ge (2.50 Å) bonds per nm², for the two new faces together.", "The slab is bare and stoichiometric. A learned potential (PET-OMat) chose its cut and starting positions, from which r²SCAN relaxed it. A reconstruction may have been missed, and no other thickness was tried.", "The remaining notes are on the crystal's structure and ground state.", "Tb is calculated as trivalent, with its 4f electrons held in the core, so their moment and levels are left out. Its PAW file is pslibrary's, regenerated with an added f projector that was set by agreement with VASP."], "values": {"surface_energy_J_per_m2": 1.1, "work_function_eV": 4.06, "tensile_surface_stress_averaged_over_directions_N_per_m": 0.0, "outer_atoms_move_out_from_slab_middle_A": {"Ge": {"least": -0.34, "greatest": -0.05}, "Ni": -0.37}}, "structure": {"cell": {"a": 4.074, "b": 21.484, "c": 4.08}, "sites": [["Tb", "4i", 0, 0.1684, 0], ["Ni", "4j", 0, 0.39, 0.5], ["Ge", "4i", 0, 0.4428, 0], ["Ge", "4j", 0, 0.0574, 0.5], ["Ge", "4j", 0, 0.2836, 0.5]], "relaxed_in": "r²SCAN", "starting_structure": "a calculated one from the Materials Project", "slab": {"atoms": 40, "thickness_A": 10.7, "surface_cell": {"a": 5.77, "b": 11.67, "gamma": 97.1}}}, "ground_state": {"method": "r²SCAN", "program": "our DFT code", "energy_above_hull_meV_per_atom": 0, "magnetic_order_without_4f_moments": "none"}, "run_times": {"this_property": ["The learned potential PET-OMat, first guess at the structure, which DFT may not use (10 atoms): 8 s on 4 vCPUs (AMD EPYC).", "The learned potential PET-OMat, screening and relaxations of candidate slabs, 3 runs (at most 112 atoms): from 34 s (1 face) to 4.0 min (14 faces) on 16 vCPUs, summing to 5.1 min.", "Our DFT code, r²SCAN relaxation in a fixed cell, 3 runs (cell with vacuum): from 20 s (10 atoms, 81 k-points, 8 steps) to 1.9 min (40 atoms, 28 k-points, 6 steps) on 16 vCPUs (AMD EPYC), summing to 3.3 min.", "Our DFT code, r²SCAN single point, 5 runs: from 23 s (10 atoms, 1,372 k-points) to 1.7 min (30 atoms, 70 k-points, cell with vacuum) on 16 vCPUs (AMD EPYC), summing to 4.4 min.", "Our DFT code, r²SCAN single point (10 atoms, 196 k-points, cell with vacuum): 34 s on 4 vCPUs (AMD EPYC).", "Together these used 3.5 vCPU-hours.", "These runs were for 3 cuts of its faces together."]}}